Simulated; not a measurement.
{"formula": "MgCo3(P2O7)2", "space_group": "P2_1/c", "property": "effective masses", "method": {"name": "r²SCAN+U without spin–orbit coupling or phonons, as the bare bands' conductivity masses, averaged over each edge's carriers at 300 K", "program": "The DFT code and BoltzTraP2 26.3.1"}, "notes": ["A carrier's mass is the harmonic mean over directions.", "The distance to the next band is the least at one k-point, among the states within 0.1 eV of the edge.", "The moments are held in their order, which a real crystal may have lost at 300 K. Another order, even of nearly the same energy, can halve or double a heavy mass.", "Values are capped at 50 mₑ. A heavier mass is only rough, and the interpolation's noise can make it far too light.", "These masses can depend strongly on the U, and with the same U two codes differed by a quarter in one of our tests. Real carriers in such a crystal may hop as small polarons, which are left out.", "Coordinates of k are in the reciprocal axes of the conventional cell.", "The remaining notes are on the crystal's structure and ground state.", "In our tests on oxides, the gap in r²SCAN with a U missed measured ones by 0.5 eV on average, and was about as often too wide as too narrow.", "r²SCAN+U can choose the wrong magnetic order, or give one to a crystal that really has none."], "caution": "Some of these results are doubtful; see the notes after them.", "values": {"electron_mass_mₑ": "over 50", "electron_masses_by_direction_mₑ": {"along b": "over 50", "at 10° from the normal to the bc plane": "over 50", "at 10° from c": "over 50"}, "electron_density_of_states_mass_mₑ": 24, "effective_density_of_conduction_states_at_300_K_per_cm3": 3e+21, "conduction_bottom_at": "zone-boundary point k = (0.5, 0.5, 0)", "distance_to_the_next_conduction_band_of_its_spin_eV": 0.4, "hole_mass_mₑ": "over 50", "hole_masses_by_direction_mₑ": {"along c": 27, "along b": "over 50", "normal to the bc plane": "over 50"}, "hole_density_of_states_mass_mₑ": 18, "effective_density_of_valence_states_at_300_K_per_cm3": 1.9e+21, "valence_top_at": "zone-boundary point k = (0.5, 0.5, −0.5)", "distance_to_the_next_valence_band_of_its_spin_eV": 0.06}, "structure": {"cell": {"a": 7.238, "b": 7.359, "c": 9.612, "beta": 113.19}, "sites": [["Mg", "2a", 0, 0, 0], ["Co", "2b", 0.5, 0, 0], ["Co", "4e", 0.3163, 0.1302, 0.4771], ["P", "4e", 0.0833, 0.0934, 0.6981], ["P", "4e", 0.3632, 0.7005, 0.1854], ["O", "4e", 0.122, 0.2413, 0.6033], ["O", "4e", 0.1317, 0.5528, 0.8308], ["O", "4e", 0.1589, 0.5957, 0.1565], ["O", "4e", 0.2063, 0.12, 0.8701], ["O", "4e", 0.3, 0.6204, 0.6012], ["O", "4e", 0.4706, 0.7103, 0.3572], ["O", "4e", 0.4753, 0.5819, 0.1154]], "relaxed_in": "r²SCAN+U (U = 2.3 eV on Co)", "starting_structure": "a calculated one from the Materials Project"}, "ground_state": {"method": "r²SCAN+U", "program": "dft", "energy_above_hull_meV_per_atom": 46, "magnetic_order": "antiferromagnetic"}, "notes_on_the_results": {"notes": ["The conduction band comes within 0.02 eV of its bottom at the zone-boundary point k = (0.5, 0.5, −0.5) too.", "Electrons, whose edge lies at the zone-boundary point k = (0.5, 0.5, 0): 330 mₑ along b, 1500 at 10° from the normal to the bc plane and 3500 at 10° from c, with a harmonic mean of 740. Their band comes within 0.02 eV of that edge at the zone-boundary point k = (0.5, 0.5, −0.5), where the gap counts as direct. Their density-of-states mass, with all bands and valleys, is 24.4 mₑ. At the edge's own wavevector, the next band of its spin lies 0.45 eV higher. Among the states within 0.1 eV of the edge, that vertical distance falls to about 0.40 eV.", "Holes, whose edge lies at the zone-boundary point k = (0.5, 0.5, −0.5): 27.4 mₑ along c, 120 along b and 140 normal to the bc plane, with a harmonic mean of 58. Their density-of-states mass, with all bands and valleys, is 18.0 mₑ. At the edge's own wavevector, the next band of its spin lies 0.08 eV lower. Among the states within 0.1 eV of the edge, that vertical distance falls to about 0.06 eV."], "on_the_method": {"known_error": "We have no test on magnets or on bands as narrow as its electrons' and holes', whose masses depend strongly on the functional and the U, and whose real carriers often hop as small polarons."}}, "run_times": {"this_property": ["r²SCAN+U single point with band energies, 7 runs (44 atoms, 90 k-points, spin-polarised): from 54 s (bands at 1 k-point) to 2.9 min (bands at 160 k-points) on 16 vCPUs (AMD EPYC), summing to 14 min.", "BoltzTraP2, band interpolation and Boltzmann transport (44 atoms, 14 bands, 61 irreducible k-points): 5 s on 4 vCPUs (AMD EPYC).", "Together these used 3.8 vCPU-hours."]}}